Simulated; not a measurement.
{"material": "amorphous SiO₂/largely crystalline HfO₂ with an oxide layer of 75% Pb and 25% Cs", "family": "dipole layers between amorphous silica and largely crystalline hafnia", "design": {"dopant": "Cs", "codopant": "Pb", "share": 75}, "added_cations_1e14_per_cm2": {"Cs": 1.81, "Pb": 5.44}, "method": "Learned potentials made this structure. NEP89 quenched the two films, and PET-MAD relaxed them, and then, with every mass set to 25 u, melted the middle of the stack at 5000 K, held it at 3200 K for 4.5 ps, cooled it to 1400 K in 9 ps and then to 100 K, and relaxed it. r²SCAN at 500 eV (PAW, Γ point, dipole correction) then relaxed it for up to 12 steps, towards 0.12 eV/Å. Atoms tagged 0 stayed where the potentials put them, and those tagged 2 moved as one body. The undoped stacks' and crystalline oxides' values were calculated beforehand in the DFT code, with the same PAW files. A threshold shift is the vacuum step of a blank, which is the same stack with a layer of HfO₂, less this stack's.", "check_against_measurements": "This method missed its check: for six elements, differences between mean shifts were 0.32 V off, where 0.25 was allowed and predicting no change gives 0.44. That supports a large change's direction, and not its size. The other quantities are unchecked. No measured shift was compared for Cs. No measured shift was compared for Pb.", "limits": "There is no silicon channel, gate metal or fixed charge, and the layer was put at the interface by hand. The potentials have no explicit long-range electrostatics. PET-MAD's energies favour large dipoles more than r²SCAN's do, so it probably exaggerates differences between layers. The slab's free faces can set its gap. The melt's height is fixed by an assumed volume for each oxide, which the added thickness mostly repeats.", "note": "This is one small glass. Its step scatters from glass to glass by 0.6 to 1.2 V, depending on the layer, so only the mean of many is a prediction. A state's shares are as the DFT code divides it among the atoms, and another division would give other shares.", "zero_of_the_shifts": "The blank only adds HfO₂ to HfO₂, which should shift nothing, yet its vacuum step lies 0.26 ± 0.05 V from that of the stack with no layer, for an unknown cause. So the zero of these shifts is unsure by about that much, and those from the blank were mostly more negative than the measured ones.", "threshold_shift_of_all_cells_V": {"mean": -1.32, "standard_error": 0.08, "cells": 127, "mean_from_the_stack_with_no_layer": -1.052}, "r2SCAN": {"vacuum_step_hafnia_less_silica_eV": -1.505, "slab_gap_eV": 3.5, "highest_filled_state_shares": {"O": 0.74, "Si": 0.0, "Hf": 0.05, "Cs": 0.0, "Pb": 0.21}, "lowest_empty_state_shares": {"O": 0.38, "Si": 0.01, "Hf": 0.06, "Cs": 0.03, "Pb": 0.53}, "threshold_shift_V": 0.117, "largest_force_left_eV_per_angstrom": 0.067, "dopants": {"Cs": {"effective_coordination_number": 5.66, "oxygen_bond_angstrom": 3.113, "share_of_its_oxygens_on_Si": 0.58, "share_of_its_oxygens_on_Hf": 0.42}, "Pb": {"effective_coordination_number": 4.02, "oxygen_bond_angstrom": 2.381, "share_of_its_oxygens_on_Si": 0.14, "share_of_its_oxygens_on_Hf": 0.86}}, "Si_O_Si_bridges": 47, "oxygens_on_one_Si": 3, "O_O_bonds": 0}, "structure_from_the_learned_potentials": {"cell_angstrom": [10.5, 10.5, 30.0], "elements": "O O O Si O O Si Si O O O O O O Si O O Si Si O O O Si O O Si Si Si Si O O O Si Si O O O O O O O O O Si O Si O O O O O O Si Si Si O Si O Si O Si O O Si O Si Si O O O O O O O Hf O O O Hf O O O Hf O O O O Hf Hf Hf O Hf Hf Hf O Hf Hf O Hf O Hf Hf O O O Hf Hf O O O O O Hf O O O Hf O O O Hf Hf O Hf O Hf Hf O O O O O O O O O Hf O O O O O O O Cs O Pb Pb O Pb Cs O Pb O O Pb O Pb O", "tags": "001010111011001110000110000011110101011110001100110011000111111100001100212122211211121222112121112111212212211112122212222121111112221122221212111111111111111", "positions_angstrom": [[1.993, 1.491, 8.908], [4.124, 2.274, 7.512], [2.135, 8.984, 12.102], [9.264, 4.665, 5.987], [8.606, 8.755, 9.944], [5.684, 2.677, 5.48], [4.76, 9.882, 9.573], [3.658, 4.049, 11.223], [8.282, 0.753, 10.435], [8.797, 4.752, 7.542], [9.058, 8.785, 14.593], [0.732, 5.744, 9.696], [2.145, 7.383, 7.972], [10.11, 0.345, 8.664], [6.429, 5.349, 10.593], [10.104, 9.409, 12.242], [3.527, 3.586, 9.698], [0.971, 0.713, 7.901], [4.201, 2.12, 5.906], [4.209, 0.537, 5.544], [8.827, 8.846, 5.997], [4.015, 2.742, 12.135], [8.725, 10.234, 9.244], [0.707, 1.694, 6.618], [6.186, 9.282, 5.976], [2.077, 8.446, 6.739], [9.853, 7.606, 6.307], [4.667, 9.713, 6.364], [4.758, 1.327, 11.847], [4.451, 7.829, 12.597], [7.641, 4.876, 11.588], [6.592, 4.606, 9.163], [0.854, 7.152, 8.936], [8.985, 3.942, 11.311], [7.365, 2.613, 7.611], [5.003, 4.998, 11.296], [4.688, 10.034, 7.953], [3.767, 8.735, 10.073], [0.438, 6.918, 12.181], [0.716, 8.406, 9.98], [4.23, 0.395, 13.065], [10.065, 7.369, 7.933], [2.804, 2.816, 5.333], [7.881, 3.848, 8.528], [4.434, 0.791, 10.348], [7.893, 1.308, 11.892], [1.689, 9.894, 7.344], [1.978, 3.761, 7.61], [10.352, 4.595, 11.716], [6.608, 6.922, 10.339], [3.549, 8.567, 6.064], [7.71, 10.076, 8.0], [3.33, 8.002, 11.46], [1.158, 5.637, 11.307], [2.926, 2.761, 8.478], [8.186, 3.61, 5.314], [1.425, 3.113, 6.224], [6.185, 9.475, 10.246], [8.729, 9.259, 13.11], [7.606, 8.368, 12.312], [7.236, 8.347, 10.719], [8.756, 2.625, 12.259], [6.331, 1.706, 11.963], [0.697, 8.418, 11.589], [9.304, 6.249, 5.57], [7.235, 2.443, 5.988], [7.643, 9.903, 6.39], [7.726, 0.898, 5.698], [8.835, 3.435, 9.77], [2.594, 6.665, 10.989], [0.268, 4.088, 5.654], [0.856, 7.983, 5.755], [8.302, 4.824, 24.633], [9.468, 8.428, 20.999], [1.758, 3.071, 24.257], [2.26, 4.498, 11.862], [8.3, 1.325, 24.629], [0.286, 10.072, 22.872], [9.672, 8.322, 23.159], [4.033, 2.899, 18.793], [5.329, 4.976, 16.922], [0.284, 3.074, 22.87], [8.052, 6.788, 20.545], [9.38, 10.199, 18.977], [1.491, 2.969, 18.954], [3.009, 10.079, 22.674], [3.803, 8.319, 20.853], [1.758, 10.072, 24.26], [1.758, 6.571, 24.253], [7.009, 6.572, 24.261], [1.484, 9.824, 19.232], [0.275, 1.258, 19.31], [4.424, 8.324, 23.156], [2.945, 10.195, 20.542], [3.052, 8.324, 24.626], [8.005, 10.101, 20.521], [8.193, 2.938, 20.52], [6.893, 8.458, 20.666], [7.005, 3.071, 24.258], [2.146, 9.432, 14.98], [5.511, 1.401, 19.439], [2.598, 2.479, 17.281], [0.61, 1.323, 24.686], [1.224, 7.154, 19.764], [3.053, 4.821, 24.624], [9.672, 1.322, 23.158], [10.411, 8.395, 18.986], [5.861, 8.326, 24.686], [5.534, 3.071, 22.868], [6.903, 1.309, 20.926], [9.456, 1.311, 21.043], [3.736, 8.435, 17.023], [2.379, 9.822, 17.095], [3.011, 6.574, 22.67], [6.487, 5.971, 19.69], [5.537, 6.574, 22.871], [4.42, 1.321, 23.158], [0.611, 4.825, 24.683], [0.654, 8.588, 17.093], [8.26, 10.072, 22.675], [7.008, 10.072, 24.258], [9.67, 4.823, 23.158], [8.303, 8.322, 24.631], [2.748, 3.132, 20.586], [0.612, 8.32, 24.684], [5.257, 4.723, 18.86], [2.837, 6.403, 20.541], [6.594, 3.154, 19.218], [3.572, 5.954, 18.718], [9.362, 2.713, 18.926], [6.682, 10.443, 18.781], [8.259, 6.572, 22.675], [0.287, 6.572, 22.864], [5.86, 4.822, 24.683], [4.224, 1.342, 21.034], [9.034, 4.832, 20.882], [4.423, 4.822, 23.154], [5.858, 1.322, 24.684], [3.006, 3.068, 22.671], [3.051, 1.324, 24.634], [4.219, 4.687, 20.947], [8.256, 3.076, 22.674], [1.609, 4.76, 20.794], [5.539, 10.073, 22.865], [8.52, 0.707, 16.326], [3.911, 0.099, 18.781], [4.627, 9.044, 14.387], [0.519, 7.74, 15.02], [1.677, 1.331, 20.823], [2.199, 0.964, 14.029], [6.054, 4.388, 14.146], [8.985, 7.013, 18.786], [5.472, 8.388, 18.653], [1.048, 1.094, 17.343], [3.332, 1.008, 16.078], [3.412, 5.996, 16.41], [8.132, 0.283, 13.132], [0.088, 4.895, 18.957], [2.242, 4.009, 16.25]]}, "structure_after_r2SCAN": {"cell_angstrom": [10.5, 10.5, 30.0], "elements": "O O O Si O O Si Si O O O O O O Si O O Si Si O O O Si O O Si Si Si Si O O O Si Si O O O O O O O O O Si O Si O O O O O O Si Si Si O Si O Si O Si O O Si O Si Si O O O O O O O Hf O O O Hf O O O Hf O O O O Hf Hf Hf O Hf Hf Hf O Hf Hf O Hf O Hf Hf O O O Hf Hf O O O O O Hf O O O Hf O O O Hf Hf O Hf O Hf Hf O O O O O O O O O Hf O O O O O O O Cs O Pb Pb O Pb Cs O Pb O O Pb O Pb O", "tags": "001010111011001110000110000011110101011110001100110011000111111100001100212122211211121222112121112111212212211112122212222121111112221122221212111111111111111", "positions_angstrom": [[1.993, 1.491, 8.908], [4.124, 2.274, 7.512], [2.19, 8.993, 12.07], [9.264, 4.665, 5.987], [8.622, 8.726, 9.915], [5.684, 2.677, 5.48], [4.788, 9.869, 9.566], [3.683, 4.008, 11.244], [8.32, 0.723, 10.451], [8.797, 4.752, 7.542], [9.188, 8.706, 14.539], [0.751, 5.75, 9.708], [2.145, 7.383, 7.972], [10.11, 0.345, 8.664], [6.44, 5.343, 10.608], [10.161, 9.436, 12.199], [3.52, 3.572, 9.712], [0.971, 0.713, 7.901], [4.201, 2.12, 5.906], [4.209, 0.537, 5.544], [8.827, 8.846, 5.997], [4.033, 2.685, 12.136], [8.734, 10.217, 9.24], [0.707, 1.694, 6.618], [6.186, 9.282, 5.976], [2.077, 8.446, 6.739], [9.853, 7.606, 6.307], [4.667, 9.713, 6.364], [4.787, 1.278, 11.837], [4.504, 7.784, 12.578], [7.676, 4.884, 11.577], [6.602, 4.609, 9.172], [0.854, 7.152, 8.936], [9.008, 3.94, 11.298], [7.365, 2.613, 7.611], [5.034, 4.947, 11.32], [4.688, 10.034, 7.953], [3.82, 8.699, 10.06], [0.476, 6.932, 12.177], [0.742, 8.412, 9.966], [4.301, 0.292, 13.021], [10.065, 7.369, 7.933], [2.804, 2.816, 5.333], [7.881, 3.848, 8.528], [4.451, 0.778, 10.328], [7.932, 1.28, 11.9], [1.689, 9.894, 7.344], [1.978, 3.761, 7.61], [10.372, 4.596, 11.72], [6.598, 6.921, 10.364], [3.549, 8.567, 6.064], [7.71, 10.076, 8.0], [3.385, 7.983, 11.454], [1.193, 5.632, 11.314], [2.926, 2.761, 8.478], [8.186, 3.61, 5.314], [1.425, 3.113, 6.224], [6.216, 9.478, 10.243], [8.809, 9.244, 13.091], [7.66, 8.386, 12.296], [7.258, 8.338, 10.711], [8.759, 2.626, 12.251], [6.362, 1.649, 11.968], [0.747, 8.428, 11.569], [9.304, 6.249, 5.57], [7.235, 2.443, 5.988], [7.643, 9.903, 6.39], [7.726, 0.898, 5.698], [8.85, 3.43, 9.759], [2.62, 6.658, 11.003], [0.268, 4.088, 5.654], [0.856, 7.983, 5.755], [8.475, 4.499, 24.517], [9.646, 8.101, 20.882], [1.93, 2.746, 24.141], [2.293, 4.496, 11.882], [8.472, 1.0, 24.513], [0.459, 9.747, 22.756], [9.845, 7.996, 23.042], [4.216, 2.575, 18.669], [5.531, 4.682, 16.806], [0.457, 2.748, 22.754], [8.224, 6.447, 20.43], [9.534, 9.873, 18.864], [1.667, 2.629, 18.849], [3.182, 9.754, 22.558], [3.978, 7.992, 20.719], [1.931, 9.747, 24.143], [1.931, 6.246, 24.137], [7.182, 6.247, 24.145], [1.631, 9.492, 19.162], [0.451, 0.92, 19.212], [4.597, 7.999, 23.04], [3.11, 9.881, 20.434], [3.225, 7.999, 24.509], [8.166, 9.773, 20.409], [8.367, 2.613, 20.392], [7.071, 8.117, 20.578], [7.178, 2.746, 24.142], [2.283, 9.102, 14.899], [5.687, 1.077, 19.332], [2.771, 2.132, 17.177], [0.782, 0.998, 24.569], [1.399, 6.814, 19.635], [3.225, 4.496, 24.508], [9.845, 0.997, 23.042], [10.568, 8.065, 18.882], [6.034, 8.001, 24.57], [5.707, 2.746, 22.752], [7.072, 0.99, 20.817], [9.624, 0.987, 20.929], [3.901, 8.103, 16.908], [2.536, 9.484, 17.002], [3.184, 6.249, 22.554], [6.66, 5.621, 19.594], [5.71, 6.249, 22.755], [4.592, 0.996, 23.042], [0.784, 4.5, 24.567], [0.821, 8.254, 17.008], [8.433, 9.748, 22.558], [7.18, 9.747, 24.142], [9.843, 4.498, 23.042], [8.475, 7.997, 24.515], [2.926, 2.805, 20.476], [0.784, 7.994, 24.568], [5.433, 4.391, 18.727], [3.009, 6.074, 20.421], [6.779, 2.817, 19.078], [3.744, 5.618, 18.596], [9.537, 2.379, 18.811], [6.832, 10.097, 18.694], [8.432, 6.247, 22.559], [0.46, 6.247, 22.748], [6.033, 4.497, 24.566], [4.399, 1.019, 20.922], [9.222, 4.503, 20.759], [4.596, 4.497, 23.038], [6.031, 0.997, 24.568], [3.178, 2.743, 22.555], [3.224, 0.999, 24.518], [4.389, 4.36, 20.831], [8.429, 2.751, 22.558], [1.783, 4.432, 20.682], [5.711, 9.748, 22.749], [8.642, 0.594, 16.317], [4.055, -0.216, 18.673], [4.803, 8.945, 14.374], [0.57, 7.464, 14.921], [1.849, 1.01, 20.731], [2.21, 0.619, 13.923], [6.365, 4.006, 14.151], [9.148, 6.677, 18.668], [5.605, 8.028, 18.597], [1.202, 0.75, 17.237], [3.49, 0.654, 15.979], [3.586, 5.691, 16.275], [8.206, 0.272, 13.154], [0.279, 4.581, 18.83], [2.45, 3.67, 16.161]]}, "run_times": ["melt and quench of 2 cells with the learned potential PET-MAD, 64 runs (159 atoms): 3,173 to 6,071 s each on 4 vCPUs (AMD EPYC).", "r²SCAN relaxation, 127 runs (159 atoms): 117 to 1,198 s each on 16 vCPUs (AMD EPYC, Intel Xeon).", "HSE06 single point, 4 runs (159 atoms): 474 to 796 s each on 16 vCPUs (AMD EPYC, Intel Xeon)."]}